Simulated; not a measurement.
{"formula": "K2HgCl4·H2O", "space_group": "Pbam", "property": "lattice thermal conductivity", "of": {"temperature_K": 300}, "method": {"name": "the phonons' Boltzmann equation with three-phonon, four-phonon and isotope scattering, and wave-like tunnelling between branches, on forces from r²SCAN", "program": "The DFT code, phono3py 4.13 and FourPhonon 1.3, with our own scripts for the force constants", "known_error": "In our tests near 300 K, some in PBEsol, crystals that were too anharmonic for this method or had imaginary modes came out at 0.3 to 4 times the measured value."}, "notes": ["Wavevectors q are in the reciprocal axes of the conventional cell.", "The values leave out spin–orbit coupling.", "The remaining notes are on the crystal's structure and ground state.", "The gap in r²SCAN is typically 20 to 30% too narrow, by our tests."], "caution": "Some of these results are doubtful; see the notes after them.", "values": {"conductivity_W_per_m_K": null}, "structure": {"cell": {"a": 8.25, "b": 11.718, "c": 8.847}, "sites": [["K", "4g", 0.0807, 0.3436, 0], ["K", "4h", 0.1028, 0.3068, 0.5], ["Hg", "4e", 0, 0, 0.2304], ["O", "4f", 0, 0.5, 0.2317], ["H", "8i", 0.0879, 0.5232, 0.2983], ["Cl", "4g", 0.2041, 0.0764, 0], ["Cl", "4h", 0.2494, 0.0602, 0.5], ["Cl", "8i", 0.1189, 0.8119, 0.2527]], "relaxed_in": "r²SCAN", "starting_structure": "a measured one from the Crystallography Open Database"}, "ground_state": {"method": "r²SCAN", "program": "dft", "energy_above_hull_meV_per_atom": 0, "magnetic_order": "none"}, "notes_on_the_results": {"notes": ["The conductivity isn't settled, since at 300 K the calculated widths of its phonons are on average 24.3% of their frequencies, counting none as over 100%, and we trust this perturbation theory only up to 8%. Without four-phonon scattering, whose calculated rates are unsure once they are so high, the mean width would be 8.2%. The fitted force constants give no imaginary phonon.", "The solution itself came to 0.70 W/(m K), as a mean over directions. That and the figures below may be far off, and count as no values. In our tests, crystals that were too anharmonic mostly came out at 0.4 to 0.9 times their measured conductivities, but CuI at 4 times. The force constants were fitted to the forces in 36 randomly displaced supercells, with Born charges found by perturbation theory with r²SCAN.", "By direction, the solution came to 0.90 W/(m K) along a, 0.50 along b and 0.71 along c.", "The heat capacity is 1.60 MJ/(m³ K). In displacements as large as classical thermal motion's, the cubic forces are 26% of the harmonic ones. The strongest bonds set that figure, which says little of a loosely held atom. Over all the modes, most of which carry little heat, the phonons' widths are on average 24.3% of their frequencies, and would be 8.2% without four-phonon scattering. Four-phonon collisions make 38% of the scattering of those that carry the heat.", "Half of the heat is carried by phonons below 22 cm⁻¹, and nine tenths below 110, in a spectrum that reaches 3627 and whose widest gap runs from 1627 to 3544. Half is carried by free paths of over 4.9 nm, in modes that hold 0.37% of the heat capacity. Half is carried by phonons that are faster than 1.3 km/s, and half by those that live longer than 3.4 ps. These medians follow whichever modes still carry the heat, so more scattering can raise them.", "By frequency, in steps of 20 cm⁻¹ from zero, the shares of the heat are 46, 27, 6, 4, 6, 5 and 3%, with 5% above 140. By branch, counted from the lowest at each wavevector, the first 6 carry 14, 21, 16, 4, 4 and 7%, and the other 114 together 33%.", "These are the 8 modes with the largest shares of the heat on this mesh of 125 wavevectors, each with its number of equivalent wavevectors, its frequency, speed and lifetime, and their joint share: branch 3 at q = (0, 1/5, 0), ×2, 18 cm⁻¹, 3.0 km/s, 12 ps, 9.4%; branch 2 at q = (0, 1/5, 0), ×2, 9 cm⁻¹, 1.6 km/s, 27 ps, 6.4%; branch 2 at q = (1/5, 1/5, 0), ×4, 17 cm⁻¹, 1.6 km/s, 7.8 ps, 4.7%; branch 2 at q = (1/5, 0, 0), ×2, 14 cm⁻¹, 1.6 km/s, 12 ps, 4.4%; branch 6 at q = (1/5, 1/5, 0), ×4, 27 cm⁻¹, 2.3 km/s, 3.5 ps, 4.2%; branch 4 at q = (1/5, 0, 0), ×2, 23 cm⁻¹, 2.5 km/s, 3.4 ps, 3.1%; branch 1 at q = (0, 1/5, 1/5), ×4, 13 cm⁻¹, 1.4 km/s, 7.0 ps, 2.7%; branch 1 at q = (1/5, 0, 1/5), ×4, 15 cm⁻¹, 1.2 km/s, 7.2 ps, 2.5%. The modes nearest Γ also stand for the longer waves that the mesh misses, so their shares, and those of the lowest frequencies, depend on the mesh. The four-phonon rates are sampled at random, so the lifetime and share of a mode that is scattered mostly that way can be far off.", "It would be 15% higher without four-phonon scattering, the same with one isotope of each element, and the same by relaxation times. Tunnelling between modes gives 83% of it, or 0.59 W/(m K), which is left out of the shares of the heat above. Our own correction for the longest sound waves, which phono3py's mesh samples poorly, gives 3% of the conductivity. In grains of 100 nm, whose walls scatter every phonon, it is 0.69 W/(m K), or 99% as much. That includes 0.59 W/(m K) of tunnelling, which was calculated again with the walls' scattering added to the modes' widths. Of the heat in those grains, tunnelling aside, half is carried below 25 cm⁻¹ and nine tenths below 113, and the lowest three branches carry 47%. With tunnelling, the conductivity within such a grain is 0.89 W/(m K) along a, 0.47 along b and 0.70 along c. Tunnelling isn't calculated again for the mean values without four-phonon scattering and with one isotope of each element, but is held at 0.59 W/(m K).", "By the fitted force constants, the lowest optical mode at Γ is 19 cm⁻¹, moving the atoms mostly along c, with 96% of its kinetic energy on Hg; and the lowest mode of the waves that double the cell, at q = (1/2, 0, 0), is 14 cm⁻¹, moving the atoms mostly along c, with 92% of its kinetic energy on Hg. Under 40 cm⁻¹ the fit can be off by tens of cm⁻¹, and can hide a weak instability. A mode can be low because its atoms are heavy, so these shares needn't show which atom is held most loosely.", "At 300 K its phonons are strongly damped. Heat then also shifts their frequencies, which is left out, and can change the value by a third or more. The widths and the four-phonon share may be too high, and the conductivity too low, since the crystal has stiff bonds, with phonons up to 3627 cm⁻¹, and where such bonds swing, as in a molecular ion, this method can overstate four-phonon scattering. Hydrogen's zero-point motion is large, and its effect on the force constants is left out. In our test, r²SCAN gave LiH 1.5 times its measured conductivity, and NaH 3 times a pressed pellet's.", "A separate calculation of its harmonic spectrum, by frozen waves, found no imaginary mode at its own wavevectors."]}, "run_times": {"this_property": ["Drawing of randomly displaced supercells: 3 s on 4 vCPUs (AMD EPYC).", "r²SCAN single point, 40 runs: from 7 s (120 atoms, 1 k-point) to 63 s (160 atoms, 2 k-points) on 16 vCPUs, summing to 13 min.", "r²SCAN DFPT permittivity and Born charges with their ground state (40 atoms, 18 k-points, further k-points of its own for the field's response): 68 s on 16 vCPUs (Intel Xeon).", "phono3py and FourPhonon, phonon Boltzmann transport with three-phonon scattering and randomly sampled four-phonon processes, after a fit of force constants to given forces (40 atoms, 125 three-phonon q-points): 9.8 min on 16 vCPUs (AMD EPYC).", "Together these used 6.3 vCPU-hours."]}}